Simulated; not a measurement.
{"formula": "ZnICl", "space_group": "Cmmm", "property": "effective masses", "method": {"name": "r²SCAN+rVV10 without spin–orbit coupling or phonons, as the bare bands' conductivity masses, averaged over each edge's carriers at 300 K", "program": "The DFT code and BoltzTraP2 26.3.1", "known_error": "In our tests against HSE06 with spin–orbit coupling, r²SCAN's mean masses were 8% off for the electrons of 12 semiconductors and 13% off for the holes of nine, which were mostly too light."}, "notes": ["A carrier's mass is the harmonic mean over directions.", "The distance to the next band is the least at one k-point, among the states within 0.1 eV of the edge.", "Spin–orbit coupling on its heavy atoms can change the masses markedly.", "Coordinates of k are in the reciprocal axes of the conventional cell.", "The remaining notes are on the crystal's structure and ground state.", "The gap of a halide in r²SCAN+rVV10 is typically 25 to 35% too narrow, by our tests.", "With spin–orbit coupling a gap in r²SCAN+rVV10 is usually too narrow, so it needn't be nearer the real one than the gap without."], "caution": "Some of these results are doubtful; see the notes after them.", "structure": {"cell": {"a": 8.646, "b": 10.657, "c": 4.073}, "sites": [["Zn", "4i", 0, 0.1466, 0], ["I", "4j", 0, 0.2961, 0.5], ["Cl", "4g", 0.196, 0, 0]], "relaxed_in": "r²SCAN+rVV10", "starting_structure": "a calculated one from the Alexandria database"}, "values": {"electron_mass_mₑ": 0.31, "electron_masses_by_direction_mₑ": {"along c": 0.19, "along b": 0.37, "along a": 0.61}, "electron_density_of_states_mass_mₑ": 0.34, "effective_density_of_conduction_states_at_300_K_per_cm3": 4.9e+18, "conduction_bottom_at": "Γ", "distance_to_the_next_conduction_band_eV": 0.75, "hole_mass_mₑ": 1.7, "hole_masses_by_direction_mₑ": {"along a": 0.69, "along c": 4.4, "along b": 14}, "hole_density_of_states_mass_mₑ": 3.9, "effective_density_of_valence_states_at_300_K_per_cm3": 1.9e+20, "valence_top_at": "zone-boundary point k = (0, 1, 0.5)", "distance_to_the_next_valence_band_eV": 0.18}, "ground_state": {"method": "r²SCAN+rVV10", "program": "dft", "energy_above_hull_meV_per_atom": 20, "magnetic_order": "none"}, "notes_on_the_results": {"notes": ["With spin–orbit coupling the valence top is at Γ, so the holes' masses may differ from these."]}, "run_times": {"this_property": ["r²SCAN+rVV10 single point with band energies (6 atoms, 54 k-points, bands at 60 k-points): 11 s on 4 vCPUs (Intel Xeon).", "r²SCAN+rVV10 single point with band energies, 5 runs (6 atoms, 54 k-points): from 7 s (bands at 282 k-points) to 15 s (bands at 320 k-points) on 16 vCPUs (Intel Xeon), summing to 48 s.", "BoltzTraP2, band interpolation and Boltzmann transport (6 atoms, 3 bands, 721 irreducible k-points): 25 s on 4 vCPUs (AMD EPYC).", "Together these used 15 vCPU-minutes."]}}